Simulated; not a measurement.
{"formula": "CoFe2O4", "space_group": "Fd-3m", "property": "electric field gradients and quadrupole couplings", "method": {"name": "r²SCAN+U (U = 2.3 eV on Co and 2.5 eV on Fe)", "program": "dft", "known_error": "In our tests on 74 crystals, none a known magnet or with a U, 83 quadrupole couplings lay typically 10% from the measured ones, but small ones can be far off, and in four salts with nearly degenerate d orbitals Fe's Mössbauer splittings were mostly 1.6 to 3 times too large."}, "notes": ["The gradients are for atoms at rest. Vzz is the tensor's principal value of largest size. A coupling is the size of eQVzz/h, for the isotope's tabulated quadrupole moment Q (Stone, IAEA, INDC(NDS)-0833, 2021).", "The gradients are those of the magnetic state, whose order, uneven filling of the orbitals or slight distortion can give a site a gradient or an asymmetry that the structure's symmetry forbids. Where it makes a site's atoms differ, the largest is given. An NQR line leaves out the hyperfine field of that order, which would split it.", "The remaining notes are on the crystal's structure and ground state.", "In our tests on oxides, the gap in r²SCAN with a U missed measured ones by 0.5 eV on average, and was about as often too wide as too narrow.", "r²SCAN+U can choose the wrong magnetic order, or give one to a crystal that really has none."], "caution": "The crystal's structure or ground state is in some doubt; see the notes after the results.", "structure": {"origin_choice": 2, "cell": {"a": 8.453}, "sites": [["Co", "8a", 0.125, 0.125, 0.125], ["Fe", "16d", 0.5, 0.5, 0.5], ["O", "32e", 0.2598, 0.2598, 0.2598]], "relaxed_in": "r²SCAN+U (U = 2.3 eV on Co and 2.5 eV on Fe)", "starting_structure": "a calculated one from the Materials Project"}, "values": {"sites": {"Co": {"Vzz_1e21_V_per_m2": 0.0}, "Fe": {"Vzz_1e21_V_per_m2": -1.42, "asymmetry": 0.0}, "O": {"Vzz_1e21_V_per_m2": 2.45, "asymmetry": 0.0, "Vzz_axis": "along ⟨111⟩ (towards a neighbouring Co)", "isotope": "17O", "quadrupole_coupling_size_MHz": 1.51, "highest_NQR_line_MHz": 0.454}}}, "ground_state": {"method": "r²SCAN+U", "program": "dft", "energy_above_hull_meV_per_atom": 11, "magnetic_order": "ferrimagnetic"}, "notes_on_the_results": {"notes": ["By Löwdin's projections, O's p orbital along the axis of Vzz holds 1.71 electrons, and the two across it 1.76 each on average. These counts move charge from anions to cations, so they compare only between sites with like neighbours, and to about 0.03 electron. So small an imbalance says little about the gradient.", "The remaining notes are on the crystal's structure and ground state.", "The crystal lies 11 meV per atom above another structure of this formula, one from the Materials Project in space group Imma.", "The electrons with a U may settle in several states, and this is the lowest that a search found in this cell."]}, "run_times": {"this_property": ["r²SCAN+U single point with electric field gradients (14 atoms, 7×7×7 k-mesh, spin-polarised): 30 s on 4 vCPUs (AMD EPYC).", "r²SCAN+U single point (14 atoms, 7×7×7 k-mesh, spin-polarised): 14 s on 4 vCPUs (AMD EPYC).", "Together these used 2.9 vCPU-minutes."]}}